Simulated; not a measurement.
{"formula": "MgHf2O5", "space_group": "Cmcm", "property": "surface energy and band edges", "of": {"face": "(0 0 1)", "terminations": ["MgO, with O at 1.42 Å beneath it as cut", "O, with HfO at 0.48 Å beneath it as cut"]}, "method": {"name": "r²SCAN on a slab, with HSE06 for the band edges that are marked so", "program": "dft", "known_error": "In our tests on ten faces, ionisation energies were on average 0.4 eV off in HSE06 and 0.8 in r²SCAN, and up to 1.1 and 1.7 too low (MgO), and seven faces' affinities 0.3 and 0.4 eV off on average, and up to 0.9 and 1.2; the surface energy is untested."}, "notes": ["The band edges are the crystal's own, and leave out the face's states in the gap, which either side may hold.", "The cut breaks 9.8 Mg–O (2.00 to 2.27 Å) and 4.9 Hf–O (2.11 Å) bonds per nm², for the two new faces together.", "The slab's two sides differ, so its energy and stress are their means, and any pair of numbers is in the order of the terminations.", "The slab is bare and stoichiometric. A learned potential (PET-OMat) chose its cut and starting positions, from which r²SCAN relaxed it, with its middle held. A reconstruction may have been missed.", "The values leave out spin–orbit coupling.", "The remaining notes are on the crystal's structure and ground state.", "The gap in r²SCAN is typically 20 to 30% too narrow, by our tests."], "caution": "Some of these results are doubtful; see the notes after them.", "structure": {"cell": {"a": 3.953, "b": 10.297, "c": 10.407}, "sites": [["Mg", "4c", 0, 0.1854, 0.25], ["Hf", "8f", 0, 0.1369, 0.5684], ["O", "4c", 0, 0.7717, 0.25], ["O", "8f", 0, 0.0491, 0.1136], ["O", "8f", 0, 0.3063, 0.0672]], "relaxed_in": "r²SCAN", "starting_structure": "a guess, made by putting other elements into another crystal's structure, and relaxing or resizing it with learned potentials", "slab": {"atoms": 32, "thickness_A": 20.8, "surface_cell": {"a": 3.95, "b": 5.51, "gamma": 69.0}}}, "values": {"mean_surface_energy_J_per_m2": 1.18, "ionisation_energy_eV": [5.94, 6.72], "electron_affinity_eV": [0.53, 1.31], "ionisation_energy_hse06_eV": [6.69, 7.43], "electron_affinity_hse06_eV": [0.24, 0.98], "empty_surface_states_below_conduction_bottom_eV": 0.66, "mean_tensile_surface_stress_averaged_over_directions_N_per_m": 0.0, "outer_atoms_move_out_from_slab_middle_A": [{"Mg": -0.24, "O": -0.12}, {"O": -0.02}]}, "ground_state": {"method": "r²SCAN", "program": "dft", "energy_above_hull_meV_per_atom": 42, "magnetic_order": "none"}, "notes_on_the_results": {"notes": ["The lowest of the face's empty states lies only 1.19 eV under the lower of the two vacuum levels. If it's on that side, it may reach well outside the face.", "The surface stress isn't converged with thickness: a thinner slab gives 0.3 N/m.", "Another cut of this face gives 1.24 J/m²."]}, "run_times": {"this_property": ["The learned potential PET-OMat, first guess at the structure, which DFT may not use (16 atoms): 8 s on 4 vCPUs (Intel Xeon).", "The learned potential PET-OMat, screening and relaxations of candidate slabs, 3 runs (at most 128 atoms): from 58 s (1 face) to 9.5 min (15 faces) on 16 vCPUs (AMD EPYC), summing to 12 min.", "r²SCAN relaxation in a fixed cell, 7 runs (cell with vacuum): from 22 s (32 atoms, 10 k-points, 5 steps) to 84 s (144 atoms, 4 k-points, 8 steps) on 16 vCPUs (AMD EPYC), summing to 5.2 min.", "r²SCAN relaxation in a fixed cell (16 atoms, 15 k-points, cell with vacuum, 6 steps): 33 s on 4 vCPUs (AMD EPYC).", "r²SCAN single point, 8 runs (cell with vacuum): from 17 s (32 atoms, 36 k-points) to 56 s (144 atoms, 4 k-points) on 16 vCPUs (AMD EPYC), summing to 4.2 min.", "r²SCAN single point, 9 runs: from 10 s (16 atoms, 16 k-points, cell with vacuum) to 56 s (32 atoms, 12 k-points, cell with vacuum) on 4 vCPUs (AMD EPYC), summing to 4.0 min.", "r²SCAN single point with band energies, 4 runs (cell with vacuum): from 43 s (32 atoms, 36 k-points, bands at 43 k-points) to 2.2 min (144 atoms, 4 k-points, bands at 12 k-points) on 16 vCPUs (AMD EPYC), summing to 5.4 min.", "r²SCAN single point with band energies, 2 runs (16 atoms, bands at 1 k-point): 8 s (24 k-points) and 10 s (48 k-points) on 4 vCPUs (AMD EPYC).", "HSE06 single point with band energies (16 atoms, 24 k-points, bands at 2 k-points): 13 s on 16 vCPUs (AMD EPYC).", "HSE06 single point, 4 runs (cell with vacuum): from 35 s (16 atoms, 16 k-points) to 4.6 min (96 atoms, 4 k-points) on 16 vCPUs (AMD EPYC), summing to 8.0 min.", "Together these used 9.7 vCPU-hours.", "These runs were for 4 cuts of its faces together."]}}